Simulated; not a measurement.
{"material": "amorphous SiO₂/largely crystalline HfO₂ with an oxide layer of 75% Ti and 25% Yb", "family": "dipole layers between amorphous silica and largely crystalline hafnia", "design": {"dopant": "Ti", "codopant": "Yb", "share": 25}, "added_cations_1e14_per_cm2": {"Ti": 5.44, "Yb": 1.81}, "method": "Learned potentials made this structure. NEP89 quenched the two films, and PET-MAD relaxed them, and then, with every mass set to 25 u, melted the middle of the stack at 5000 K, held it at 3200 K for 4.5 ps, cooled it to 1400 K in 9 ps and then to 100 K, and relaxed it. r²SCAN in VASP at 420 eV (PAW, Γ point, dipole correction) then relaxed it for up to 12 steps, towards 0.12 eV/Å. Atoms tagged 0 stayed where the potentials put them, and those tagged 2 moved as one body. A threshold shift is the vacuum step of a blank, which is the same stack with a layer of HfO₂, less this stack's. The learned potential is poor for open 4f shells, so it melted Lu in place of Yb, and only the DFT relaxation tells the two apart. There Yb is trivalent, with its 4f electrons held in the core, so their levels are left out of the gap. Our DFT code has no PAW file of Eu, Gd or Yb with 4f in the core, so VASP calculated these cells. The undoped ones are our DFT code's.", "check_against_measurements": "This method missed its check: for six elements, differences between mean shifts were 0.32 V off, where 0.25 was allowed and predicting no change gives 0.44. That supports a large change's direction, and not its size. The other quantities are unchecked. Measured with Ti alone, in other stacks: about +0.25 V for 1 nm of its oxide (Maeng et al., Applied Physics Letters 96, 082905, 2010). No measured shift was compared for Yb.", "limits": "There is no silicon channel, gate metal or fixed charge, and the layer was put at the interface by hand. The potentials have no explicit long-range electrostatics. PET-MAD's energies favour large dipoles more than r²SCAN's do, so it probably exaggerates differences between layers. The slab's free faces can set its gap. The melt's height is fixed by an assumed volume for each oxide, which the added thickness mostly repeats.", "note": "This is one small glass. Its step scatters from glass to glass by 0.6 to 1.2 V, depending on the layer, so only the mean of many is a prediction. A state's shares are of its weight inside VASP's PAW spheres, and another division would give other shares.", "zero_of_the_shifts": "The blank only adds HfO₂ to HfO₂, which should shift nothing, yet its vacuum step lies 0.26 ± 0.05 V from that of the stack with no layer, for an unknown cause. So the zero of these shifts is unsure by about that much, and those from the blank were mostly more negative than the measured ones. This layer's mean shift is negative from the blank and positive from the stack with no layer, so the calculation doesn't show which way it moves a threshold.", "threshold_shift_of_all_cells_V": {"mean": -0.087, "standard_error": 0.07, "cells": 126, "mean_from_the_stack_with_no_layer": 0.182}, "r2SCAN": {"vacuum_step_hafnia_less_silica_eV": -0.943, "slab_gap_eV": 3.271, "highest_filled_state_shares": {"O": 0.94, "Si": 0.0, "Hf": 0.06, "Ti": 0.0, "Yb": 0.0}, "lowest_empty_state_shares": {"O": 0.09, "Si": 0.0, "Hf": 0.03, "Ti": 0.88, "Yb": 0.01}, "threshold_shift_V": -0.847, "largest_force_left_eV_per_angstrom": 0.104, "dopants": {"Ti": {"effective_coordination_number": 4.51, "oxygen_bond_angstrom": 1.888, "share_of_its_oxygens_on_Si": 0.17, "share_of_its_oxygens_on_Hf": 0.65}, "Yb": {"effective_coordination_number": 6.02, "oxygen_bond_angstrom": 2.219, "share_of_its_oxygens_on_Si": 0.36, "share_of_its_oxygens_on_Hf": 0.36}}, "Si_O_Si_bridges": 45, "oxygens_on_one_Si": 6, "O_O_bonds": 0}, "structure_from_the_learned_potentials": {"cell_angstrom": [10.5, 10.5, 29.0], "elements": "O O Si O Si O Si O O O O Si O Si O O Si O O O O O O Si O O O O Si O O O Si Si Si O O Si O O Si O Si O O Si Si O O Si O Si Si O Si Si O O O O O O O O O O O Si O O Si Si Hf O O Hf O Hf Hf O O O O O O Hf O Hf O O O O O Hf Hf O Hf Hf O O Hf Hf O O Hf Hf Hf O O Hf O Hf O O O O O O Hf Hf O O O Hf O Hf O O O O O O O O O O O O Hf O O O Hf Hf Ti O O O Ti Ti O O O O Ti Yb O O O O Ti Ti O Yb O O O", "tags": "11100011000100101010111111001111011110100100110001010000101110011011010122222211221222221121222212211121121121211122221212121121112111112112112111111111111111111111111", "positions_angstrom": [[8.263, 3.464, 13.028], [1.354, 7.118, 9.756], [0.895, 5.993, 10.853], [10.055, 2.446, 9.018], [4.059, 4.326, 6.068], [10.076, 6.903, 7.86], [2.508, 7.619, 12.694], [6.904, 0.587, 11.566], [9.13, 8.247, 5.982], [6.52, 6.773, 7.823], [8.006, 0.011, 5.914], [4.421, 9.24, 10.861], [5.602, 4.932, 6.002], [1.937, 6.441, 5.76], [9.94, 6.53, 11.317], [5.473, 0.71, 6.651], [7.315, 4.517, 12.215], [7.048, 4.171, 8.055], [5.843, 4.451, 12.853], [9.766, 10.467, 7.766], [9.032, 0.284, 10.193], [5.542, 8.441, 9.967], [3.806, 0.104, 10.161], [2.951, 1.365, 9.554], [5.057, 4.949, 9.704], [7.646, 6.122, 12.159], [3.003, 5.303, 5.222], [2.064, 6.485, 7.386], [8.388, 10.404, 11.617], [2.764, 4.072, 18.142], [3.088, 3.012, 9.865], [4.851, 2.074, 12.452], [3.913, 1.186, 6.495], [8.508, 7.253, 11.342], [6.334, 3.893, 9.446], [4.914, 9.815, 12.361], [1.878, 6.212, 12.129], [9.46, 9.825, 6.276], [7.327, 3.891, 10.694], [7.665, 1.368, 8.108], [1.809, 9.397, 6.018], [7.991, 7.462, 9.811], [6.841, 5.403, 7.0], [6.835, 9.361, 8.027], [8.438, 8.79, 11.933], [0.524, 2.804, 10.321], [6.793, 7.977, 8.882], [0.389, 10.054, 5.493], [3.007, 0.001, 5.785], [5.733, 0.726, 12.664], [3.948, 2.685, 5.776], [4.086, 3.861, 8.946], [1.074, 7.456, 8.221], [0.328, 6.162, 5.456], [9.141, 1.09, 8.783], [9.542, 6.713, 6.334], [6.069, 0.541, 14.232], [3.537, 4.511, 7.549], [5.314, 2.705, 8.942], [4.88, 3.063, 14.967], [0.867, 4.447, 10.271], [3.166, 1.264, 7.94], [1.465, 8.93, 7.581], [10.419, 2.706, 11.819], [3.304, 8.211, 11.389], [2.218, 7.992, 5.256], [9.083, 0.736, 12.815], [4.724, 3.42, 13.401], [8.254, 5.712, 6.22], [1.453, 1.411, 10.194], [6.946, 0.243, 7.157], [9.455, 2.321, 13.056], [9.819, 8.795, 23.34], [2.816, 2.297, 21.771], [8.064, 4.701, 23.767], [8.068, 0.887, 22.252], [9.814, 2.3, 21.768], [4.566, 0.887, 22.255], [4.565, 5.137, 18.339], [0.78, 0.308, 16.291], [2.816, 7.545, 21.755], [1.067, 9.939, 23.772], [8.043, 8.944, 19.933], [8.07, 9.944, 23.773], [9.818, 5.018, 21.952], [6.318, 8.796, 23.344], [6.316, 10.272, 21.963], [1.069, 6.133, 22.235], [6.376, 6.191, 18.128], [7.9, 3.69, 19.547], [4.564, 9.943, 23.778], [9.759, 9.362, 18.186], [9.822, 7.546, 21.752], [2.818, 3.551, 23.353], [6.317, 3.554, 23.348], [8.065, 2.258, 23.724], [2.753, 2.585, 19.644], [9.816, 3.552, 23.35], [9.819, 10.272, 21.956], [8.59, 5.821, 16.112], [8.021, 10.387, 18.476], [10.265, 6.785, 15.947], [4.569, 2.256, 23.728], [6.283, 1.14, 18.205], [6.433, 7.638, 19.593], [1.067, 0.886, 22.25], [7.875, 4.737, 17.629], [2.906, 9.534, 18.309], [1.067, 7.497, 23.711], [9.783, 7.828, 19.653], [1.068, 4.695, 23.768], [1.126, 5.199, 18.535], [4.546, 3.682, 19.866], [4.682, 8.902, 19.883], [6.317, 5.019, 21.947], [8.07, 7.503, 23.706], [6.312, 2.298, 21.768], [2.819, 5.016, 21.954], [2.871, 7.929, 19.667], [8.068, 6.136, 22.233], [2.393, 1.466, 18.009], [4.569, 4.7, 23.769], [8.187, 6.462, 20.048], [2.817, 8.794, 23.343], [1.065, 8.916, 19.91], [9.727, 2.747, 19.692], [1.063, 2.252, 23.725], [4.555, 6.389, 20.035], [1.607, 8.126, 15.992], [4.467, 1.079, 19.967], [6.319, 7.548, 21.754], [1.018, 1.168, 20.131], [9.888, 4.235, 18.145], [1.047, 3.71, 19.981], [9.809, 8.491, 15.037], [10.4, 6.832, 17.916], [4.571, 7.502, 23.706], [8.082, 1.188, 20.099], [6.228, 2.554, 19.636], [2.817, 10.27, 21.959], [1.31, 8.608, 13.175], [4.075, 5.376, 16.17], [4.568, 6.134, 22.233], [0.994, 10.435, 18.509], [9.401, 1.718, 16.237], [1.106, 6.402, 20.131], [1.434, 5.516, 15.648], [5.972, 3.686, 17.735], [2.585, 1.07, 16.144], [4.731, 10.233, 18.524], [8.142, 0.479, 16.318], [3.475, 7.493, 14.03], [3.273, 4.176, 13.434], [2.67, 10.426, 14.653], [2.85, 4.308, 15.209], [6.214, 1.873, 16.131], [4.422, 0.485, 16.538], [6.336, 9.201, 18.126], [4.512, 8.165, 16.354], [8.123, 3.041, 16.429], [0.905, 9.334, 14.852], [3.222, 7.077, 16.066], [2.842, 6.656, 18.041], [4.537, 9.514, 14.738], [9.816, 1.468, 18.125], [10.032, 2.264, 14.554], [2.18, 2.709, 15.609]]}, "structure_after_r2SCAN": {"cell_angstrom": [10.5, 10.5, 29.0], "elements": "O O Si O Si O Si O O O O Si O Si O O Si O O O O O O Si O O O O Si O O O Si Si Si O O Si O O Si O Si O O Si Si O O Si O Si Si O Si Si O O O O O O O O O O O Si O O Si Si Hf O O Hf O Hf Hf O O O O O O Hf O Hf O O O O O Hf Hf O Hf Hf O O Hf Hf O O Hf Hf Hf O O Hf O Hf O O O O O O Hf Hf O O O Hf O Hf O O O O O O O O O O O O Hf O O O Hf Hf Ti O O O Ti Ti O O O O Ti Yb O O O O Ti Ti O Yb O O O", "tags": "11100011000100101010111111001111011110100100110001010000101110011011010122222211221222221121222212211121121121211122221212121121112111112112112111111111111111111111111", "positions_angstrom": [[8.312, 3.493, 13.01], [1.296, 7.127, 9.759], [0.858, 5.941, 10.798], [10.055, 2.446, 9.018], [4.059, 4.326, 6.068], [10.076, 6.903, 7.86], [2.532, 7.5, 12.538], [6.904, 0.479, 11.434], [9.13, 8.247, 5.982], [6.52, 6.773, 7.823], [8.006, 0.011, 5.914], [4.39, 9.182, 10.77], [5.602, 4.932, 6.002], [1.937, 6.441, 5.76], [9.907, 6.438, 11.315], [5.473, 0.71, 6.651], [7.305, 4.495, 12.208], [7.048, 4.171, 8.055], [5.842, 4.378, 12.857], [9.766, 10.467, 7.766], [9.084, 0.252, 10.173], [5.535, 8.405, 9.912], [3.779, 0.058, 10.108], [2.94, 1.345, 9.544], [5.062, 4.932, 9.71], [7.592, 6.111, 12.13], [3.003, 5.303, 5.222], [2.064, 6.485, 7.386], [8.41, 10.368, 11.578], [2.833, 3.772, 17.77], [3.086, 2.993, 9.863], [4.888, 2.007, 12.317], [3.913, 1.186, 6.495], [8.504, 7.224, 11.336], [6.334, 3.872, 9.441], [4.893, 9.742, 12.257], [1.894, 6.078, 12.033], [9.46, 9.825, 6.276], [7.321, 3.844, 10.693], [7.665, 1.368, 8.108], [1.809, 9.397, 6.018], [7.993, 7.467, 9.809], [6.841, 5.403, 7.0], [6.835, 9.361, 8.027], [8.479, 8.764, 11.929], [0.536, 2.795, 10.292], [6.793, 7.977, 8.882], [0.389, 10.054, 5.493], [3.007, 0.001, 5.785], [5.738, 0.642, 12.531], [3.948, 2.685, 5.776], [4.081, 3.854, 8.948], [1.074, 7.456, 8.221], [0.328, 6.162, 5.456], [9.141, 1.09, 8.783], [9.542, 6.713, 6.334], [6.125, 0.418, 14.074], [3.537, 4.511, 7.549], [5.31, 2.694, 8.925], [4.872, 2.844, 14.86], [0.845, 4.429, 10.17], [3.166, 1.264, 7.94], [1.465, 8.93, 7.581], [10.45, 2.717, 11.791], [3.317, 8.098, 11.241], [2.218, 7.992, 5.256], [9.039, 0.761, 12.768], [4.721, 3.309, 13.324], [8.254, 5.712, 6.22], [1.447, 1.389, 10.177], [6.946, 0.243, 7.157], [9.479, 2.326, 13.011], [9.866, 8.522, 23.031], [2.863, 2.024, 21.462], [8.112, 4.428, 23.457], [8.115, 0.614, 21.942], [9.861, 2.026, 21.459], [4.614, 0.614, 21.945], [4.601, 4.878, 18.081], [0.831, -0.025, 16.067], [2.863, 7.272, 21.446], [1.115, 9.666, 23.463], [8.082, 8.648, 19.654], [8.118, 9.67, 23.463], [9.865, 4.745, 21.643], [6.365, 8.523, 23.035], [6.363, 9.999, 21.653], [1.116, 5.86, 21.925], [6.381, 5.949, 17.862], [7.94, 3.402, 19.321], [4.611, 9.67, 23.468], [9.806, 9.106, 17.95], [9.87, 7.272, 21.443], [2.865, 3.278, 23.044], [6.364, 3.281, 23.039], [8.112, 1.984, 23.414], [2.799, 2.323, 19.355], [9.863, 3.278, 23.041], [9.866, 9.999, 21.647], [8.57, 5.542, 15.907], [8.067, 10.111, 18.228], [10.255, 6.453, 15.707], [4.616, 1.982, 23.419], [6.34, 0.87, 17.98], [6.464, 7.39, 19.307], [1.115, 0.613, 21.941], [7.898, 4.524, 17.476], [2.931, 9.246, 18.026], [1.114, 7.224, 23.401], [9.832, 7.55, 19.366], [1.115, 4.422, 23.459], [1.18, 4.926, 18.188], [4.563, 3.419, 19.594], [4.715, 8.616, 19.594], [6.365, 4.746, 21.637], [8.117, 7.23, 23.396], [6.36, 2.025, 21.458], [2.866, 4.742, 21.645], [2.894, 7.65, 19.387], [8.115, 5.863, 21.923], [2.439, 1.179, 17.763], [4.616, 4.427, 23.459], [8.234, 6.162, 19.709], [2.864, 8.521, 23.033], [1.108, 8.64, 19.644], [9.79, 2.505, 19.429], [1.11, 1.979, 23.416], [4.588, 6.12, 19.757], [1.591, 7.737, 15.72], [4.508, 0.815, 19.69], [6.366, 7.275, 21.444], [1.075, 0.907, 19.862], [9.912, 3.984, 17.914], [1.126, 3.447, 19.642], [9.803, 8.16, 14.802], [10.416, 6.562, 17.65], [4.618, 7.229, 23.396], [8.15, 0.91, 19.82], [6.26, 2.301, 19.377], [2.864, 9.997, 21.65], [1.305, 8.475, 12.948], [4.146, 5.159, 15.94], [4.615, 5.861, 21.924], [1.042, 10.156, 18.273], [9.428, 1.534, 16.071], [1.164, 6.118, 19.816], [1.383, 5.096, 15.674], [6.019, 3.443, 17.525], [2.645, 0.717, 15.919], [4.776, 9.969, 18.251], [8.188, 0.251, 16.105], [3.532, 7.336, 13.833], [3.252, 4.019, 13.378], [2.764, 10.041, 14.483], [2.847, 3.98, 15.178], [6.263, 1.656, 15.958], [4.511, 0.202, 16.316], [6.398, 8.937, 17.861], [4.586, 7.926, 16.172], [8.129, 2.81, 16.276], [0.888, 9.045, 14.674], [3.299, 6.841, 15.831], [2.881, 6.381, 17.784], [4.678, 9.26, 14.558], [9.906, 1.209, 17.892], [10.117, 2.244, 14.475], [2.204, 2.31, 15.295]]}, "run_times": ["melt and quench of 2 cells with the learned potential PET-MAD, 64 runs (167 atoms): 2,597 to 5,814 s each on 4 vCPUs (AMD EPYC, Intel Xeon).", "r²SCAN relaxation in VASP, 128 runs (167 atoms): 1,083 to 16,173 s each on 16 vCPUs (AMD EPYC, Intel Xeon).", "HSE06 single point in VASP, 4 runs (167 atoms): 1,856 to 2,210 s each on 16 vCPUs (AMD EPYC, Intel Xeon)."]}